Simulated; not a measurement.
{"formula": "ScFeP", "space_group": "P-62m", "property": "Bader charges", "method": {"name": "r²SCAN, with Bader's analysis of the density", "program": "our DFT code", "known_error": "In our tests on over 100 crystals, our DFT code's and VASP's mean charges of an element differed by 0.01 e in the median, and by about 0.3 e at most, in perchlorates, where our DFT code's match a calculation with all the electrons."}, "notes": ["Sites are numbered by element in the order of the structure's list, and are given only where an element's atoms differ by 0.05 e or more.", "A Bader charge is not an oxidation state: in a salt it's usually smaller, and in an alloy it also counts how the atoms share the space.", "Our own script averages the atoms' charges, and gives any maximum of the density on a bond between two like atoms of a non-metal or metalloid to those atoms.", "Electrons between the atoms, as in an electride, count as an atom's unless the density has a maximum there.", "The remaining notes are on the crystal's structure and ground state.", "r²SCAN puts the magnetic metals Cr, Fe and Co too low in energy beside many of their compounds, so one that has been made can seem unstable, most of all where that element is among its competing phases.", "A non-collinear magnetic order, of which none was calculated, may be lower.", "r²SCAN can give a metal moments that are too large, or that the real one lacks, and can choose the wrong order."], "caution": "The crystal's structure or ground state is in some doubt; see the notes after the results.", "structure": {"cell": {"a": 6.441, "c": 3.543}, "sites": [["Sc", "3f", 0.4079, 0, 0], ["Fe", "3g", 0.7563, 0, 0.5], ["P", "1a", 0, 0, 0], ["P", "2d", "1/3", "2/3", 0.5]], "relaxed_in": "r²SCAN", "starting_structure": "a calculated one from the Alexandria database"}, "values": {"mean_charges_e": {"Sc": 1.55, "Fe": 0.01, "P": -1.55}, "charges_of_unlike_sites_e": {"P1": -1.36, "P2": -1.65}, "mean_basin_volumes_Å3": {"Sc": 9.9, "Fe": 13.2, "P": 19.3}}, "ground_state": {"method": "r²SCAN", "program": "our DFT code", "energy_above_hull_meV_per_atom": 106, "magnetic_order": "ferrimagnetic"}, "notes_on_the_results": {"notes": ["The remaining notes are on the crystal's structure and ground state.", "Another structure of this formula, one built by analogy with a form of ScNiP, in space group Pnma, lies 44 meV per atom below the crystal.", "In its magnetic order, a distortion shifts atoms by up to 0.01 Å, which is averaged out in the structure that is given."]}, "run_times": {"this_property": ["Our DFT code, r²SCAN single point with Bader charges (9 atoms, 896 k-points, spin-polarised): 70 s on 16 vCPUs (AMD EPYC)."]}}